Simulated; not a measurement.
{"formula": "CsGdS2", "space_group": "R-3m", "property": "electronic permittivity and Born charges", "method": {"name": "HSE06 perturbation theory, with the ions held, on the structure from r²SCAN+rVV10, in its magnetic order and averaged over that order's domains", "program": "dft", "known_error": "In our tests of HSE06 on 15 magnetic insulators, beside four in which it gave no value or didn't finish, the electronic permittivity was typically 6% from the measured one, and no crystal's mean error was much over 10%, except in two compounds of Eu, whose values were 20 and 51% too high."}, "notes": ["The indices and the reflectance, at normal incidence, hold well below the gap and above the vibrations, and the polarisability is by Clausius and Mossotti's relation. A single permittivity is a mean over directions, and the single index and the reflectance follow from the mean electronic permittivity. The principal indices are listed lowest first, and the birefringence is their spread.", "Tensors have x along a and y in the plane of a and b, and a Born tensor is that of the atom at its site's listed position, with a row for each direction of the field.", "The structure's stability wasn't tested in HSE06.", "The remaining notes are on the crystal's structure and ground state.", "The gap in r²SCAN+rVV10 is typically 20 to 30% too narrow, by our tests.", "r²SCAN+rVV10 can choose the wrong magnetic order, or give one to a crystal that really has none."], "caution": "Some of these results are doubtful; see the notes after them.", "structure": {"cell": {"a": 4.106, "c": 24.085}, "sites": [["Cs", "3a", 0, 0, 0], ["Gd", "3b", 0, 0, 0.5], ["S", "6c", 0, 0, 0.2281]], "relaxed_in": "r²SCAN+rVV10", "starting_structure": "a measured one from the Crystallography Open Database"}, "values": {"electronic_permittivity": 4.53, "refractive_index": 2.13, "principal_refractive_indices": [2.041, 2.172, 2.172], "birefringence": 0.131, "reflectance_below_the_gap": 0.13, "electronic_polarisability_Å3_per_formula_unit": 15.1, "electronic_permittivity_tensor": [[4.72, 0, 0], [0, 4.72, 0], [0, 0, 4.17]], "born_charges_e": [{"site": "Cs", "mean": 1.44, "tensor": [[1.09, 0, 0], [0, 1.09, 0], [0, 0, 2.12]]}, {"site": "Gd", "mean": 3.55, "tensor": [[4.27, 0, 0], [0, 4.27, 0], [0, 0, 2.09]]}, {"site": "S", "mean": -2.49, "tensor": [[-2.68, 0, 0], [0, -2.68, 0], [0, 0, -2.11]]}]}, "ground_state": {"method": "r²SCAN+rVV10", "program": "dft", "energy_above_hull_meV_per_atom": 0, "magnetic_order": "antiferromagnetic"}, "notes_on_the_results": {"notes": ["Those differ slightly, which adds to the error of any difference between the runs, and can by itself fail a check.", "The field's k-mesh was a little too coarse. So HSE06's response is corrected by half of the change that PBEsol shows from that mesh to a converged one, since HSE06's electronic permittivity changed by about that share in our tests. Uncorrected, the mean electronic permittivity is 4.48."]}, "run_times": {"this_property": ["HSE06 single point (8 atoms, 25 k-points, spin-polarised): 25 s on 16 vCPUs (AMD EPYC).", "HSE06 DFPT permittivity and Born charges with their ground state (8 atoms, 25 k-points, spin-polarised): 12 min on 32 vCPUs (AMD EPYC).", "PBEsol single point, 2 runs (8 atoms, spin-polarised): 11 s (48 k-points) and 19 s (200 k-points) on 4 vCPUs (AMD EPYC).", "PBEsol single point with band energies (8 atoms, 200 k-points, bands at 88 k-points, spin-polarised): 16 s on 16 vCPUs (AMD EPYC).", "PBEsol single point with band energies (8 atoms, 200 k-points, bands at 21 k-points, spin-polarised): 22 s on 4 vCPUs (AMD EPYC).", "PBEsol DFPT permittivity and Born charges with their ground state (8 atoms, 25 k-points, spin-polarised): 26 s on 16 vCPUs (AMD EPYC).", "PBEsol DFPT permittivity and Born charges with their ground state (8 atoms, 80 k-points, further k-points of its own for the field's response, spin-polarised): 31 s on 16 vCPUs (AMD EPYC).", "Together these used 7.1 vCPU-hours."]}}